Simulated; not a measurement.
{"formula": "BaMg2As2", "space_group": "P-3m1", "property": "point defect", "of": {"defect": "Mg vacancy"}, "method": {"name": "HSE06 supercell at one k-point, with the atoms held where r²SCAN+rVV10 left them after a search in PBEsol, and corrected for its size", "program": "VASP 6.6.1, with our DFT code for the band gap and the permittivities, and pydefect 0.10.1 for the correction", "known_error": "This sort of defect wasn't checked systematically, but donors' levels deeper than 0.1 eV were 0.3 eV from measured ones on average, and anion vacancies' 0.5 eV; it binds localised holes less deeply than our study in r²SCAN, by up to 2 eV in the widest gaps."}, "notes": ["Charges from +4 to −2 were calculated, in a supercell of 50 atoms whose images lie 10.9 Å apart. There, at one mean-value k-point, away from Γ, VASP relaxed 33 defect structures with PBEsol, and then, with r²SCAN+rVV10, the best at each charge that the defect held. A relaxation stops, often at its first step in the second functional, once it is predicted to gain under 4 meV more in the first or 8 meV in the second, and that gain is counted. One that runs out of steps may have up to 50 meV left. The size correction (after Kumagai and Oba) uses a static permittivity of 13.5 to 15.6 by axis.", "At a charge of 0 or above, the vacancy's holes can bond the anions around it in many ways. So further starting structures brought those anions together, or moved one towards the empty site. The most promising new structures, if any, were also relaxed in r²SCAN+rVV10, and count where it finds them clearly lower. A still lower one isn't ruled out.", "The remaining notes are on the crystal's structure and ground state.", "The gap in r²SCAN+rVV10 is typically 20 to 30% too narrow, by our tests."], "caution": "Some of these results are doubtful; see the notes after them.", "structure": {"cell": {"a": 4.47, "c": 7.724}, "sites": [["Ba", "1a", 0, 0, 0], ["Mg", "2d", "1/3", "2/3", 0.3772], ["As", "2d", "1/3", "2/3", 0.7265]], "relaxed_in": "r²SCAN+rVV10", "starting_structure": "a calculated one from the Materials Project"}, "values": {"host_band_gap_eV": 1.67, "stable_charges": null, "transition_levels": [{"charges": "+2/-1", "above_valence_band_eV": null, "below_conduction_band_eV": null}, {"charges": "-1/-2", "above_valence_band_eV": 0.54, "below_conduction_band_eV": 1.13}]}, "ground_state": {"method": "r²SCAN+rVV10", "program": "our DFT code", "energy_above_hull_meV_per_atom": 0, "magnetic_order": "none"}, "notes_on_the_results": {"notes": ["VASP then ran HSE06 on four of the defect's structures and on the perfect cell, with the atoms held. Those are the states that were stable in r²SCAN or might become so, and the hybrid hasn't tested any other charge. The valence-band top is the perfect cell's highest level, moved by r²SCAN's step from its k-point to the true top, and the gap of 1.7 eV is HSE06's by our DFT code.", "As the Fermi level rises through the gap, the defect's charge seems to go from +2 to −1, then −2. (+2/−1) isn't settled: at a charge of 0, a further hole may well be held like the one before it, but this method can't show by how much. The charge of +2 may not be stable at all, since the state at a charge of 0 may lie lower. (−1/−2) lies 0.54 eV above the valence-band top and 1.13 eV below the conduction-band bottom.", "Counting from the valence-band top, the study from r²SCAN+rVV10's energies, in the same gap, has (+2/−1) unsettled at 0.15 eV; (−1/−2) at 0.68 eV. That study's energy at a charge of −1 isn't plain r²SCAN's, whose self-interaction tends to spread a carrier. The trapped hole's energy is taken from its orbital, as calculated in the same structure without that carrier. Not all of that study's levels are settled.", "At a charge of −2, its 4 nearest As (at first 2.70 Å away) move about 0.15 Å outwards, and its 3 nearest Mg (at first 3.20 Å away) move about 0.2 Å inwards. At a charge of −1, with one unpaired electron and 59% of the atoms' spin on one As, its 4 nearest As (at first 2.70 Å away) move about 0.15 Å outwards, and its 3 nearest Mg (at first 3.20 Å away) move about 0.15 Å inwards. At a charge of +2, one As atom nearby moves 2.7 Å, into the empty site, and then has 3 As at 2.72 to 2.76 Å and 2 Mg at 3.26 to 3.31 Å.", "At a charge of −1 a carrier has a wide orbital, which in so small a cell gains up to 0.10 eV too much by exchange with itself, so it may be bound that much less. With self-interaction taken out, the study in r²SCAN traps a hole 0.68 eV from the valence-band top, at a charge of −1. Methods can differ by half an eV or more on such a carrier, even on one structure.", "These further numbers aren't settled. By HSE06's own states, at +2, −1 and −2, (+2/−1) lies 0.30 eV above the valence-band top. The energy of so spread a hole depends on the cell. At its one k-point, the perfect crystal's highest filled level lies 0.31 eV below the valence-band top, and the hole gains up to 0.10 eV by exchange with itself.", "At a charge of +2 it has in effect become As on Mg's site beside a vacancy of As. No barrier to that change was calculated, so a plain vacancy may persist, with other levels. Only the nearest neighbours are listed, so longer bonds may be left out."]}, "run_times": {"this_property": ["Our DFT code, r²SCAN single point, 2 runs (5 atoms): 5 s (75 k-points) and 10 s (375 k-points) on 4 vCPUs (AMD EPYC).", "Our DFT code, r²SCAN single point with band energies, 4 runs (5 atoms): from 6 s (75 k-points, bands at 12 k-points) to 11 s (75 k-points, bands at 68 k-points) on 4 vCPUs (AMD EPYC), summing to 33 s.", "Our DFT code, HSE06 single point with band energies (5 atoms, 144 k-points, bands at 1 k-point): 24 s on 16 vCPUs (AMD EPYC).", "Our DFT code, r²SCAN DFPT Γ-point phonons, permittivity and Born charges with their ground state (5 atoms, 144 k-points, 320-point k-mesh for the density and further k-points of its own for the field's response): 25 s on 16 vCPUs (AMD EPYC).", "pydefect, finite-size charge corrections, 43 runs: 2 to 5 s each on 4 vCPUs, summing to 96 s.", "Its runs, timed or not, include those on the perfect crystal, and the semilocal search for the defect's structures."]}}